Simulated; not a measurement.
{"formula": "Pd8Au2S", "space_group": "P-1", "property": "orbital make-up of the electronic states", "method": {"name": "r²SCAN, with Löwdin's projections of the states", "program": "our DFT code", "known_error": "In our tests on 61 crystals, our DFT code and VASP agreed within 0.05 eV on a centre and 1 point on a share nine times in ten, but another choice of orbitals often changes a share by 10 to 60% of itself, and typically moves a centre by 0.1 eV, or by 0.3 for an early metal's d and 0.7 for a metal's p."}, "notes": ["Our DFT code projects the states on free atoms' orbitals, made orthogonal by Löwdin's method, and our own script averages over energy, so counts and shares are approximate.", "A shell's centre is the mean energy of the middle 80% of its filled states, over all its element's atoms, and its marks are the means around their 10% and 90% points. Its count includes its share of the bonds, so a formally empty shell has one too.", "Energies are from the Fermi level, and states are counted down to −12 eV, or −17 for S 3p. A shell may have gaps between its marks, so its centre is a mean and needn't be a level. Weight in a distant band can pull a mark far out, and the centre too.", "Densities of states are of both spins, and are converged to about 5%, except beside narrow peaks and in dips. Those at the Fermi level are averaged over about 0.1 eV, so beside a steep edge they take in its tail.", "The rest of the states lies in shells that aren't named, such as most elements' outer s, or in no orbital, as between the atoms. Most metals' empty p shells aren't projected on, so their neighbours' counts and shares take in part of that weight.", "These states are calculated without spin–orbit coupling, which would split Au 5d."], "structure": {"cell": {"a": 4.945, "b": 5.523, "c": 7.599, "alpha": 109.53, "beta": 91.05, "gamma": 115.83}, "sites": [["Pd", "2i", 0.0313, 0.431, 0.1679], ["Pd", "2i", 0.17, 0.0094, 0.2771], ["Pd", "2i", 0.2372, 0.7965, 0.5487], ["Pd", "2i", 0.4678, 0.2114, 0.9421], ["Au", "2i", 0.3705, 0.3977, 0.6507], ["S", "1a", 0, 0, 0]], "relaxed_in": "r²SCAN", "starting_structure": "a calculated one from the Alexandria database"}, "values": {"filled_shells": {"Pd 4d": {"electrons_per_atom": 9.3, "centre_eV": -2.53, "lower_mark_eV": -4.8, "upper_mark_eV": -0.7}, "Au 5d": {"electrons_per_atom": 9.7, "centre_eV": -3.88, "lower_mark_eV": -5.2, "upper_mark_eV": -1.4}, "S 3p": {"electrons_per_atom": 4.0, "centre_eV": -7.08, "lower_mark_eV": -7.8, "upper_mark_eV": -2.2}}, "states_at_the_fermi_level_per_eV_per_atom": 0.5, "mean_states_per_eV_per_atom_in_ranges_from_the_fermi_level": {"−1.5 to 0 eV": 1.49, "−0.3 to 0 eV": 0.55, "0 to 0.3 eV": 0.46, "0 to 1.5 eV": 0.36}, "shares_at_the_fermi_level_percent": {"Pd 4d": 66, "S 3p": 9, "Au 5d": 5, "the rest": 20}, "states_at_the_fermi_level_per_eV_per_atom_of_its_element": {"Pd 4d": 0.45, "Au 5d": 0.14, "S 3p": 0.49}}, "ground_state": {"method": "r²SCAN", "program": "our DFT code", "energy_above_hull_meV_per_atom": 17, "magnetic_order": "none"}, "notes_on_the_results": {"notes": ["Within 1.5 eV of the Fermi level the density of states, per eV and atom and averaged over about 0.1 eV, is highest (2.15) at −1.05 eV. Within 1.5 eV of the Fermi level it is lowest (0.25) at the upper end of that range."]}, "run_times": {"this_property": ["Our DFT code, r²SCAN single point with density of states (11 atoms, 320 k-points, 2,100-point k-mesh for the density of states): 3.2 min on 16 vCPUs (Intel Xeon)."]}}